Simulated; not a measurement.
{"formula": "LuH2", "space_group": "Fm-3m", "property": "relaxed structure and ground state", "method": {"name": "optB88-vdW", "program": "VASP 6.6.1", "in_general": "The crystal is relaxed with density functional theory in VASP, a plane-wave PAW code, using optB88-vdW, a nonlocal van der Waals functional, with spin. DFT starts from a learned potential's guess (PET-MAD or PET-OMat) where that lies near the starting structure, and from the starting structure too where the guess goes far. A few collinear magnetic orders are tried wherever a moment survives, and the relaxation keeps the starting symmetry unless such an order lowers it. All this is at 0 K, for perfectly ordered crystals, without zero-point energy, spin–orbit coupling or a Hubbard U. VASP gives the energies, forces and stresses, and our own optimiser moves the atoms and the cell, with the stress corrected for the finite cutoff."}, "structure": {"cell": {"a": 5.007}, "sites": [["Lu", "4a", 0, 0, 0], ["H", "8c", 0.25, 0.25, 0.25]], "relaxed_in": "optB88-vdW", "starting_structure": "a measured one from the Crystallography Open Database", "before_relaxation": {"space_group": "Fm-3m", "cell": {"a": 5.033}, "sites": [["Lu", "4a", 0, 0, 0], ["H", "8c", 0.25, 0.25, 0.25]]}}, "values": {"volume_Å3_per_atom": 10.46, "density_g_per_cm3": 9.37, "formation_energy_eV_per_atom": -0.722, "band_gap_eV": 0.0, "magnetic_order": "none"}, "measured": ["Measured at an unlisted temperature: a = 5.033 Å (Wyckoff, Crystal Structures, volume 1, 1963; COD 9009021). The relaxed volume is 1.5% smaller."], "notes_on_the_results": {"notes": ["Relaxed LuH₂: space group Fm-3m, 3 atoms in the primitive cell, 10.46 Å³ per atom, 9.37 g/cm³", "Neighbours: Lu has 8 H at 2.17 Å and 12 Lu at 3.54 Å [LuH₈ cube]. H has 4 Lu at 2.17 Å.", "Formation energy: −0.722 eV per atom, from hcp Lu (space group P6_3/mmc) and H₂ molecules.", "Magnetism: no moments. No lower state came from starting with parallel spins.", "Band gap (optB88-vdW): none, so it is a metal. The density of states at the Fermi level, averaged over about 0.1 eV, is 0.20 per eV per atom."]}, "run_times": {"this_calculation": ["VASP, optB88-vdW single point, 3 runs (3 atoms, light settings): from 9 s (9×9×9 k-mesh) to 15 s (9×9×9 k-mesh, spin-polarised) on 16 vCPUs, summing to 36 s.", "The learned potential PET-OMat, finite-difference Hessian to precondition DFT's relaxation, 2 runs (3 atoms): 7 s each on 4 vCPUs (Intel Xeon).", "VASP, optB88-vdW relaxation, 2 runs (3 atoms, 3 steps): 31 s (9×9×9 k-mesh) and 72 s (15×15×15 k-mesh) on 16 vCPUs (AMD EPYC).", "VASP, optB88-vdW single point with band energies (3 atoms, 11×11×11 k-mesh, bands at 132 k-points): 17 s on 16 vCPUs (AMD EPYC).", "Together these used 43 vCPU-minutes."]}}